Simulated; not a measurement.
{"formula": "SrSeO3", "space_group": "P2_1/c", "property": "point defect", "of": {"defect": "Y on Sr's site"}, "method": {"name": "HSE06 supercell at one k-point, with the atoms held where r²SCAN+rVV10 left them after a search in PBEsol, and corrected for its size", "program": "VASP 6.6.1, with our DFT code for the band gap and the permittivities, and pydefect 0.10.1 for the correction"}, "notes": ["Charges from +1 to −1 were calculated, in a supercell of 80 atoms whose images lie 11.4 Å apart. There, at one mean-value k-point, away from Γ, VASP relaxed eleven defect structures with PBEsol, and then, with r²SCAN+rVV10, the best at each charge that the defect held. A relaxation stops, often at its first step in the second functional, once it is predicted to gain under 4 meV more in the first or 8 meV in the second, and that gain is counted. One that runs out of steps may have up to 50 meV left. The size correction (after Kumagai and Oba) uses a static permittivity of 9.1 to 16.7 by axis.", "This Y has its usual valence at a charge of +1, so at −1 the last electrons may be trapped on the host's atoms beside it. Only the nearest neighbours are listed, so longer bonds may be left out.", "The remaining notes are on the crystal's structure and ground state.", "The gap in r²SCAN+rVV10 is typically 20 to 30% too narrow, by our tests."], "caution": "Some of these results are doubtful; see the notes after them.", "structure": {"cell": {"a": 5.706, "b": 6.486, "c": 8.132, "beta": 95.38}, "sites": [["Sr", "4e", 0.1454, 0.215, 0.1746], ["Se", "4e", 0.3424, 0.6927, 0.0823], ["O", "4e", 0.0966, 0.6584, 0.5973], ["O", "4e", 0.3539, -0.0628, 0.7657], ["O", "4e", 0.2296, 0.5087, 0.9479]], "relaxed_in": "r²SCAN+rVV10", "starting_structure": "a calculated one from the Alexandria database"}, "values": {"host_band_gap_eV": 5.89, "stable_charges": [1, -1], "transition_levels": [{"charges": "+1/-1", "above_valence_band_eV": 3.65, "below_conduction_band_eV": 2.24}]}, "ground_state": {"method": "r²SCAN+rVV10", "program": "our DFT code", "energy_above_hull_meV_per_atom": 71, "magnetic_order": "none"}, "notes_on_the_results": {"notes": ["VASP then ran HSE06 on three of the defect's structures and on the perfect cell, with the atoms held. Those are the states that were stable in r²SCAN or might become so, and the hybrid hasn't tested any other charge. The valence-band top is the perfect cell's highest level, moved by r²SCAN's step from its k-point to the true top, and the gap of 5.9 eV is HSE06's by our DFT code.", "As the Fermi level rises through the gap, the defect's charge goes from +1 to −1. (+1/−1) lies 3.65 eV above the valence-band top and 2.24 eV below the conduction-band bottom. It takes more than one electron at once (negative U), and there the charge 0 lies 0.57 eV higher.", "Counting from the valence-band top, the study from r²SCAN+rVV10's energies, in the same gap, has (+1/−1) at 3.57 eV.", "At a charge of +1, it has 8 O at 2.32 to 2.74 Å, where Sr had 8 O at 2.51 to 3.02 Å (of which 1 O is now 3.60 Å away), and lies 0.5 Å off the site. At a charge of −1, it has 7 O at 2.07 to 2.52 Å, where Sr had 8 O at 2.51 to 3.02 Å (of which 2 O are now 3.25 to 4.02 Å away), and lies 0.8 Å off the site, and 2 O atoms have moved 0.8 to 1.0 Å off their sites.", "At a charge of −1 at least one starting structure didn't settle, or rearranged the whole cell, and is left out.", "HSE06 often makes so wide a gap too narrow, by a few tenths of an eV or, in the widest, by over 2 eV, so levels may lie further from one edge or both than is given, and one just inside the true gap may be missed.", "The remaining notes are on the crystal's structure and ground state.", "The crystal's relaxation moved far from the starting structure.", "The crystal's strongest bonds, judged by their lengths, formed layers before its relaxation, and now form a three-dimensional network.", "The crystal lies 71 meV per atom above another structure of this formula, a measured one (COD 2213989) in space group P2_1/m."], "on_the_method": {"known_error": "Twenty donors' levels were 0.13 eV from measured ones on average, but the eight deeper than 0.1 eV were 0.3 off and the worst 1.2."}}, "run_times": {"this_property": ["Our DFT code, r²SCAN single point (20 atoms, 36 k-points): 25 s on 4 vCPUs (Intel Xeon).", "Our DFT code, r²SCAN single point (20 atoms, 126 k-points): 17 s on 16 vCPUs (Intel Xeon).", "Our DFT code, r²SCAN single point with band energies (20 atoms, 36 k-points, bands at 94 k-points): 16 s on 16 vCPUs (Intel Xeon).", "Our DFT code, r²SCAN single point with band energies, 2 runs (20 atoms): 23 s (60 k-points, bands at 4 k-points) and 28 s (36 k-points, bands at 10 k-points) on 4 vCPUs (Intel Xeon).", "Our DFT code, HSE06 single point (20 atoms, 24 k-points): 51 s on 16 vCPUs (Intel Xeon).", "Our DFT code, r²SCAN DFPT Γ-point phonons, permittivity and Born charges with their ground state (20 atoms, 36 k-points, further k-points of its own for the field's response): 45 s on 16 vCPUs (Intel Xeon).", "pydefect, finite-size charge corrections, 12 runs: 2 to 3 s each on 4 vCPUs (AMD EPYC), summing to 25 s.", "Its runs, timed or not, include those on the perfect crystal, and the semilocal search for the defect's structures."]}}